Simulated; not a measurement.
{"material": "amorphous SiO₂/largely crystalline HfO₂ with an oxide layer of 50% Ge and 50% Sr, at 3.6×10¹⁴ cations/cm²", "family": "thinner and thicker dipole layers between amorphous silica and largely crystalline hafnia", "design": {"dopant": "Sr", "codopant": "Ge", "share": 50, "cations": 4}, "added_cations_1e14_per_cm2": {"Ge": 1.81, "Sr": 1.81}, "method": "Learned potentials made this structure. NEP89 quenched the two films, and PET-MAD relaxed them, and then, with every mass set to 25 u, melted the middle of the stack at 5000 K, held it at 3200 K for 4.5 ps, cooled it to 1400 K in 9 ps and then to 100 K, and relaxed it. r²SCAN at 500 eV (PAW, Γ point, dipole correction) then relaxed it for up to 12 steps, towards 0.12 eV/Å. Atoms tagged 0 stayed where the potentials put them, and those tagged 2 moved as one body. The undoped stacks' and crystalline oxides' values were calculated beforehand in the DFT code, with the same PAW files. A threshold shift is the vacuum step of a blank, which is the same stack with a layer of HfO₂, less this stack's. The blank's layer has as many cations as this one. What HSE06 adds to the blank is taken from a blank with eight. No cell was tested for whether bonds still join the silica to the hafnia.", "check_against_measurements": "At this dose the method failed its check. With La, Al and Y, mean shifts from the blank were 0.165 V off, where predicting no shift gives 0.166, though the three came out in the measured order. From the stack with no layer, which wasn't the check's zero, they were 0.05 V off. The measured values were interpolated or scaled from other doses, and the other elements and quantities are unchecked at this one. No measured shift was compared for Ge. Measured with Sr alone, in other stacks: the most negative of five caps of unknown dose (Kirsch et al., Applied Physics Letters, 2008), whose shifts were 0.25 to 0.6 V in size (Sivasubramani et al., VLSI Symposium 2007).", "limits": "There is no silicon channel, gate metal or fixed charge, and the layer was put at the interface by hand. The potentials have no explicit long-range electrostatics. PET-MAD's energies favour large dipoles more than r²SCAN's do, so it probably exaggerates differences between layers. The slab's free faces can set its gap. The melt's height is fixed by an assumed volume for each oxide, which the added thickness mostly repeats.", "note": "This is one small glass. Its step scatters from glass to glass by 0.6 to 1.2 V, depending on the layer, so only the mean of many is a prediction. A state's shares are as the DFT code divides it among the atoms, and another division would give other shares.", "zero_of_the_shifts": "The blank only adds HfO₂ to HfO₂, which should shift nothing, yet its vacuum step lies 0.21 ± 0.05 V from that of the stack with no layer, for an unknown cause. So the zero of these shifts is unsure by about that much, and those from the blank were mostly more negative than the measured ones.", "threshold_shift_of_all_cells_V": {"mean": -0.44, "standard_error": 0.072, "cells": 128, "mean_from_the_stack_with_no_layer": -0.226}, "r2SCAN": {"vacuum_step_hafnia_less_silica_eV": -0.466, "slab_gap_eV": 4.048, "highest_filled_state_shares": {"O": 0.95, "Si": 0.0, "Hf": 0.05, "Sr": 0.01, "Ge": 0.0}, "lowest_empty_state_shares": {"O": 0.57, "Si": 0.02, "Hf": 0.22, "Sr": 0.03, "Ge": 0.16}, "threshold_shift_V": -0.706, "largest_force_left_eV_per_angstrom": 0.117, "dopants": {"Ge": {"effective_coordination_number": 3.95, "oxygen_bond_angstrom": 1.751, "share_of_its_oxygens_on_Si": 0.12, "share_of_its_oxygens_on_Hf": 0.88}, "Sr": {"effective_coordination_number": 5.14, "oxygen_bond_angstrom": 2.472, "share_of_its_oxygens_on_Si": 0.09, "share_of_its_oxygens_on_Hf": 0.91}}, "Si_O_Si_bridges": 47, "oxygens_on_one_Si": 2, "O_O_bonds": 0}, "structure_from_the_learned_potentials": {"cell_angstrom": [10.5, 10.5, 28.0], "elements": "O Si O Si O O O Si O O Si Si O O Si Si O Si O Si O O O O O O Si O O Si Si O Si O O O O O O O O O Si O Si Si Si Si O O O O O O O O Si Si O O O O Si Si O O Si O O O O Si O O Hf O Hf O O O O O O O Hf Hf O Hf O O O O O O O O O O O Hf O Hf O O O Hf Hf O Hf O Hf O O O O Hf O O O O O Hf Hf Hf O Hf O Hf O O O O O Hf Hf O Hf Hf Hf O Hf O Hf O O Sr Ge O O O O Sr Ge O", "tags": "1001101011100111000101100011100111001000000110010111100010001011001111101211211111111112221221112222222121112221222121212221111122212112222111221111111111", "positions_angstrom": [[6.175, 1.032, 12.349], [8.084, 5.656, 6.621], [2.458, 1.23, 7.817], [0.73, 1.625, 11.804], [4.059, 6.018, 9.904], [4.621, 7.228, 5.526], [2.539, 3.11, 9.869], [8.967, 0.831, 7.205], [4.099, 7.283, 12.108], [5.856, 7.976, 10.316], [3.026, 3.365, 11.396], [7.81, 8.662, 6.823], [7.625, 8.585, 8.456], [8.593, 6.698, 10.878], [3.157, 6.331, 11.218], [6.585, 9.163, 9.531], [8.011, 5.58, 8.25], [2.859, 3.557, 5.788], [8.404, 7.239, 6.294], [8.117, 6.267, 12.43], [5.014, 1.647, 7.264], [2.648, 6.955, 14.022], [9.882, 2.503, 11.818], [6.356, 9.006, 6.191], [0.539, 3.223, 7.986], [4.599, 8.04, 7.989], [5.974, 2.309, 11.346], [9.252, 4.324, 10.097], [6.491, 6.274, 12.256], [5.016, 5.669, 5.94], [3.93, 6.607, 8.416], [7.347, 10.035, 10.661], [1.238, 7.381, 9.242], [2.781, 4.894, 11.858], [9.648, 1.973, 6.257], [4.716, 5.544, 7.518], [1.055, 0.928, 10.375], [10.43, 6.488, 8.973], [6.643, 5.344, 5.856], [5.637, 10.237, 8.779], [2.336, 6.854, 8.174], [2.965, 3.714, 7.4], [6.07, 1.26, 8.411], [7.295, 3.19, 11.548], [5.65, 7.6, 11.881], [10.417, 3.417, 6.467], [4.815, 8.59, 6.46], [9.942, 9.69, 12.491], [9.85, 0.458, 8.5], [9.836, 9.664, 10.887], [8.457, 10.09, 13.038], [2.038, 2.426, 12.333], [1.815, 7.108, 10.747], [3.967, 4.629, 5.193], [7.546, 1.38, 7.764], [0.984, 8.976, 9.065], [7.028, 10.151, 12.243], [3.644, 0.997, 6.675], [3.87, 9.921, 6.245], [9.304, 4.615, 6.236], [4.556, 2.986, 11.724], [1.226, 3.705, 5.484], [9.033, 5.837, 9.527], [8.822, 3.679, 11.511], [8.76, 9.914, 6.418], [3.258, 1.998, 5.428], [0.186, 10.239, 9.648], [6.111, 8.91, 12.729], [5.897, 2.107, 9.75], [8.836, 4.817, 12.66], [0.451, 0.453, 12.93], [2.073, 2.758, 8.352], [3.042, 7.518, 17.102], [3.196, 9.096, 20.985], [8.975, 6.299, 15.599], [7.764, 4.608, 15.838], [1.444, 7.982, 21.271], [8.443, 5.152, 18.785], [7.579, 7.254, 16.866], [1.42, 2.44, 19.136], [4.881, 10.435, 18.787], [2.67, 2.207, 16.925], [4.904, 2.415, 19.129], [10.122, 4.915, 16.914], [3.186, 1.143, 18.578], [10.285, 6.289, 18.702], [6.688, 9.94, 17.113], [10.195, 0.069, 22.373], [8.443, 4.167, 22.799], [4.942, 4.166, 22.807], [1.207, 7.739, 19.121], [8.446, 1.361, 22.748], [1.447, 9.421, 22.797], [5.214, 7.67, 18.913], [5.719, 5.1, 17.733], [10.179, 10.142, 17.106], [10.194, 9.097, 20.984], [8.443, 9.419, 22.799], [4.944, 6.609, 22.75], [3.196, 5.316, 22.375], [10.191, 1.319, 20.789], [3.196, 0.066, 22.376], [1.441, 6.61, 22.742], [8.469, 2.464, 19.126], [1.44, 1.362, 22.746], [10.252, 1.01, 18.706], [8.639, 3.58, 17.487], [10.222, 2.344, 17.055], [6.695, 0.067, 22.376], [3.197, 3.847, 20.985], [8.443, 2.731, 21.273], [1.266, 8.985, 15.321], [6.69, 3.848, 20.986], [3.196, 1.32, 20.793], [4.945, 9.418, 22.803], [3.758, 6.295, 15.477], [6.689, 6.57, 20.794], [0.216, 6.229, 14.712], [6.692, 9.098, 20.983], [1.242, 4.991, 18.925], [10.194, 6.569, 20.789], [8.443, 7.982, 21.273], [6.693, 5.316, 22.377], [1.462, 8.837, 17.43], [8.484, 7.799, 19.172], [8.49, 9.07, 17.542], [10.096, 7.561, 17.03], [4.788, 8.873, 17.26], [1.447, 4.168, 22.799], [3.196, 6.57, 20.792], [4.948, 1.36, 22.752], [8.399, 0.023, 18.938], [8.446, 6.608, 22.743], [1.366, 3.721, 17.391], [6.89, 6.489, 18.636], [10.195, 3.845, 20.984], [4.944, 7.98, 21.274], [1.446, 2.731, 21.272], [10.195, 5.316, 22.372], [5.144, 7.691, 15.718], [6.51, 1.095, 18.643], [1.49, 10.407, 18.836], [4.943, 2.73, 21.276], [6.693, 1.322, 20.792], [0.171, 8.343, 12.915], [1.524, 0.835, 15.28], [6.071, 4.145, 16.289], [4.975, 4.609, 15.077], [6.747, 2.608, 17.001], [2.644, 4.941, 16.524], [3.151, 10.102, 16.964], [3.524, 5.668, 18.729], [1.079, 7.632, 14.25], [8.35, 7.033, 13.825]]}, "structure_after_r2SCAN": {"cell_angstrom": [10.5, 10.5, 28.0], "elements": "O Si O Si O O O Si O O Si Si O O Si Si O Si O Si O O O O O O Si O O Si Si O Si O O O O O O O O O Si O Si Si Si Si O O O O O O O O Si Si O O O O Si Si O O Si O O O O Si O O Hf O Hf O O O O O O O Hf Hf O Hf O O O O O O O O O O O Hf O Hf O O O Hf Hf O Hf O Hf O O O O Hf O O O O O Hf Hf Hf O Hf O Hf O O O O O Hf Hf O Hf Hf Hf O Hf O Hf O O Sr Ge O O O O Sr Ge O", "tags": "1001101011100111000101100011100111001000000110010111100010001011001111101211211111111112221221112222222121112221222121212221111122212112222111221111111111", "positions_angstrom": [[6.127, 1.022, 12.336], [8.084, 5.656, 6.621], [2.458, 1.23, 7.817], [0.714, 1.619, 11.796], [4.041, 6.033, 9.911], [4.621, 7.228, 5.526], [2.535, 3.118, 9.861], [8.967, 0.831, 7.205], [4.045, 7.316, 12.12], [5.822, 7.982, 10.316], [3.007, 3.373, 11.396], [7.81, 8.662, 6.823], [7.625, 8.585, 8.456], [8.56, 6.7, 10.874], [3.129, 6.34, 11.229], [6.574, 9.155, 9.534], [8.011, 5.58, 8.25], [2.859, 3.557, 5.788], [8.404, 7.239, 6.294], [8.055, 6.264, 12.427], [5.014, 1.647, 7.264], [2.42, 6.992, 14.041], [9.868, 2.5, 11.8], [6.356, 9.006, 6.191], [0.539, 3.223, 7.986], [4.599, 8.04, 7.989], [5.957, 2.309, 11.344], [9.248, 4.334, 10.104], [6.432, 6.246, 12.202], [5.016, 5.669, 5.94], [3.93, 6.607, 8.416], [7.331, 10.023, 10.666], [1.236, 7.382, 9.242], [2.766, 4.898, 11.858], [9.648, 1.973, 6.257], [4.716, 5.544, 7.518], [1.061, 0.921, 10.37], [10.43, 6.488, 8.973], [6.643, 5.344, 5.856], [5.637, 10.237, 8.779], [2.336, 6.854, 8.174], [2.965, 3.714, 7.4], [6.07, 1.26, 8.411], [7.293, 3.163, 11.546], [5.606, 7.594, 11.881], [10.417, 3.417, 6.467], [4.815, 8.59, 6.46], [9.893, 9.702, 12.482], [9.85, 0.458, 8.5], [9.808, 9.68, 10.875], [8.416, 10.129, 13.036], [2.007, 2.44, 12.311], [1.788, 7.105, 10.746], [3.967, 4.629, 5.193], [7.546, 1.38, 7.764], [0.984, 8.976, 9.065], [6.989, 10.15, 12.242], [3.644, 0.997, 6.675], [3.87, 9.921, 6.245], [9.304, 4.615, 6.236], [4.536, 2.981, 11.714], [1.226, 3.705, 5.484], [9.029, 5.846, 9.535], [8.809, 3.684, 11.514], [8.76, 9.914, 6.418], [3.258, 1.998, 5.428], [0.183, 10.238, 9.65], [6.083, 8.902, 12.724], [5.889, 2.107, 9.746], [8.795, 4.824, 12.658], [0.426, 0.444, 12.908], [2.073, 2.758, 8.352], [2.695, 7.594, 17.222], [2.792, 9.188, 21.067], [8.682, 6.394, 15.686], [7.434, 4.704, 15.865], [1.04, 8.074, 21.353], [8.06, 5.263, 18.863], [7.241, 7.366, 16.911], [1.024, 2.538, 19.221], [4.5, 10.534, 18.885], [2.269, 2.287, 17.024], [4.509, 2.529, 19.196], [9.74, 5.02, 17.004], [2.799, 1.232, 18.679], [9.912, 6.387, 18.8], [6.307, 10.064, 17.202], [9.79, 0.161, 22.456], [8.039, 4.258, 22.882], [4.538, 4.258, 22.889], [0.805, 7.842, 19.21], [8.041, 1.452, 22.83], [1.042, 9.512, 22.879], [4.848, 7.757, 18.991], [5.386, 5.237, 17.734], [9.824, 10.239, 17.172], [9.789, 9.188, 21.066], [8.039, 9.51, 22.881], [4.539, 6.701, 22.832], [2.791, 5.408, 22.458], [9.787, 1.411, 20.871], [2.792, 0.157, 22.458], [1.037, 6.702, 22.824], [8.046, 2.561, 19.199], [1.036, 1.454, 22.828], [9.875, 1.106, 18.784], [8.244, 3.68, 17.572], [9.818, 2.455, 17.16], [6.29, 0.159, 22.458], [2.792, 3.938, 21.067], [8.038, 2.823, 21.356], [0.951, 9.019, 15.387], [6.286, 3.939, 21.068], [2.792, 1.411, 20.876], [4.54, 9.509, 22.885], [3.435, 6.386, 15.6], [6.284, 6.662, 20.876], [-0.024, 6.273, 14.867], [6.287, 9.19, 21.066], [0.878, 5.098, 19.008], [9.789, 6.66, 20.871], [8.038, 8.074, 21.355], [6.288, 5.407, 22.46], [1.086, 8.918, 17.52], [8.096, 7.918, 19.24], [8.12, 9.192, 17.6], [9.741, 7.661, 17.111], [4.411, 8.974, 17.358], [1.042, 4.26, 22.881], [2.791, 6.661, 20.874], [4.543, 1.452, 22.834], [8.028, 0.118, 19.01], [8.041, 6.699, 22.825], [0.98, 3.826, 17.477], [6.538, 6.615, 18.697], [9.791, 3.936, 21.066], [4.54, 8.071, 21.357], [1.041, 2.822, 21.354], [9.791, 5.408, 22.455], [4.783, 7.823, 15.797], [6.129, 1.2, 18.727], [1.105, 10.498, 18.921], [4.539, 2.821, 21.358], [6.288, 1.413, 20.874], [0.04, 8.319, 12.909], [1.374, 0.87, 15.331], [5.742, 4.253, 16.308], [4.639, 4.731, 15.106], [6.374, 2.716, 17.051], [2.307, 5.02, 16.633], [2.777, 10.198, 17.051], [3.208, 5.68, 18.851], [0.843, 7.643, 14.327], [8.207, 7.06, 13.814]]}, "run_times": ["melt and quench of 2 cells with the learned potential PET-MAD, 64 runs (154 atoms): 1,842 to 5,367 s each on 4 vCPUs (AMD EPYC, Intel Xeon).", "r²SCAN relaxation, 128 runs (154 atoms): 109 to 813 s each on 16 vCPUs (AMD EPYC, Intel Xeon).", "HSE06 single point, 4 runs (154 atoms): 447 to 645 s each on 16 vCPUs (AMD EPYC)."]}